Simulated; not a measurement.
{"formula": "Sr3Ni4As4", "space_group": "Immm", "property": "orbital make-up of the electronic states", "method": {"name": "r²SCAN, with Löwdin's projections of the states", "program": "our DFT code", "known_error": "In our tests on 61 crystals, our DFT code and VASP agreed within 0.05 eV on a centre and 1 point on a share nine times in ten, but another choice of orbitals often changes a share by 10 to 60% of itself, and typically moves a centre by 0.1 eV, or by 0.3 for an early metal's d and 0.7 for a metal's p."}, "notes": ["Our DFT code projects the states on free atoms' orbitals, made orthogonal by Löwdin's method, and our own script averages over energy, so counts and shares are approximate.", "A shell's centre is the mean energy of the middle 80% of its filled states, over all its element's atoms, and its marks are the means around their 10% and 90% points. Its count includes its share of the bonds, so a formally empty shell has one too.", "Energies are from the Fermi level, and states are counted down to −12 eV, or −17 for As 4s and As 4p. A shell may have gaps between its marks, so its centre is a mean and needn't be a level. Weight in a distant band can pull a mark far out, and the centre too.", "Densities of states are of both spins, and are converged to about 5%, except beside narrow peaks and in dips. Those at the Fermi level are averaged over about 0.1 eV, so beside a steep edge they take in its tail.", "The rest of the states lies in shells that aren't named, such as most elements' outer s, or in no orbital, as between the atoms. Most metals' empty p shells aren't projected on, so their neighbours' counts and shares take in part of that weight.", "The empty d shell of Sr is projected on for the shares, and not for the counts.", "The d shell of Sr is wide enough to take in part of the neighbours' states, so its weight at the Fermi level can be too high."], "values": {"filled_shells": {"Ni 3d": {"electrons_per_atom": 9.0, "centre_eV": -1.66, "lower_mark_eV": -3.3, "upper_mark_eV": -0.6}, "As 4s": {"electrons_per_atom": 1.7, "centre_eV": -11.34, "lower_mark_eV": -12.1, "upper_mark_eV": -8.0}, "As 4p": {"electrons_per_atom": 4.2, "centre_eV": -3.44, "lower_mark_eV": -5.3, "upper_mark_eV": -0.8}}, "states_at_the_fermi_level_per_eV_per_atom": 0.61, "mean_states_per_eV_per_atom_in_ranges_from_the_fermi_level": {"−1.5 to 0 eV": 1.22, "−0.3 to 0 eV": 0.67, "0 to 0.3 eV": 0.5, "0 to 1.5 eV": 0.36}, "shares_at_the_fermi_level_percent": {"Ni 3d": 52, "As 4p": 27, "Sr 4d": 13, "As 4s": 2, "the rest": 6}, "states_at_the_fermi_level_per_eV_per_atom_of_its_element": {"Sr 4d": 0.29, "Ni 3d": 0.88, "As 4s": 0.036, "As 4p": 0.46}}, "structure": {"cell": {"a": 4.128, "b": 4.304, "c": 24.008}, "sites": [["Sr", "2a", 0, 0, 0], ["Sr", "4j", 0.5, 0, 0.1506], ["Ni", "4i", 0, 0, 0.2491], ["Ni", "4j", 0.5, 0, 0.3997], ["As", "4i", 0, 0, 0.4428], ["As", "4j", 0.5, 0, 0.3008]], "relaxed_in": "r²SCAN", "starting_structure": "a calculated one from the Alexandria database"}, "ground_state": {"method": "r²SCAN", "program": "our DFT code", "energy_above_hull_meV_per_atom": 42, "magnetic_order": "none"}, "notes_on_the_results": {"notes": ["Within 1.5 eV of the Fermi level the density of states, per eV and atom and averaged over about 0.1 eV, is highest (3.72) at the lower end of that range. Within 1.5 eV of the Fermi level it is lowest (0.25) at +0.80 eV."]}, "run_times": {"this_property": ["Our DFT code, r²SCAN single point with density of states, 2 runs (11 atoms, 9×9×9 k-mesh, 16×16×16 k-mesh for the density of states): 66 to 79 s each on 16 vCPUs (AMD EPYC).", "Of these, the runs added for the analysis of the shells (methods run: r²SCAN) used 18 vCPU-minutes.", "Of these, the runs added for the analysis of the Fermi level (methods run: r²SCAN) used 21 vCPU-minutes.", "A calculation may also rest on runs that weren't added for it."]}}